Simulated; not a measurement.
{"formula": "CoAsTe", "space_group": "P2_13", "property": "orbital make-up of the electronic states", "method": {"name": "r²SCAN, with Löwdin's projections of the states", "program": "our DFT code", "known_error": "In our tests on 61 crystals, our DFT code and VASP agreed within 0.05 eV on a centre and 1 point on a share nine times in ten, but another choice of orbitals often changes a share by 10 to 60% of itself, and typically moves a centre by 0.1 eV, or by 0.3 for an early metal's d and 0.7 for a metal's p."}, "notes": ["Our DFT code projects the states on free atoms' orbitals, made orthogonal by Löwdin's method, and our own script averages over energy, so counts and shares are approximate.", "A shell's centre is the mean energy of the middle 80% of its filled states, over all its element's atoms, and its marks are the means around their 10% and 90% points. Its count includes its share of the bonds, so a formally empty shell has one too.", "Energies are from the valence-band top, and states are counted down to −12 eV, or −17 for As 4s, As 4p, Te 5s and Te 5p. A shell may have gaps between its marks, so its centre is a mean and needn't be a level. Weight in a distant band can pull a mark far out, and the centre too.", "The shares of the highest filled and the lowest empty state are means over any states that are degenerate with them. Those within 0.3 eV can differ, since a flatter band nearby can outweigh that state.", "The rest of the states lies in shells that aren't named, such as most elements' outer s, or in no orbital, as between the atoms. Most metals' empty p shells aren't projected on, so their neighbours' counts and shares take in part of that weight.", "These states are calculated without spin–orbit coupling, which would split Te 5p."], "caution": "The crystal's structure or ground state is in some doubt; see the notes after the results.", "values": {"filled_shells": {"Co 3d": {"electrons_per_atom": 7.9, "centre_eV": -1.48, "lower_mark_eV": -3.3, "upper_mark_eV": -0.7}, "As 4s": {"electrons_per_atom": 1.8, "centre_eV": -10.64, "lower_mark_eV": -13.1, "upper_mark_eV": -6.1}, "As 4p": {"electrons_per_atom": 3.5, "centre_eV": -3.14, "lower_mark_eV": -7.1, "upper_mark_eV": -0.8}, "Te 5s": {"electrons_per_atom": 1.8, "centre_eV": -11.68, "lower_mark_eV": -13.6, "upper_mark_eV": -6.9}, "Te 5p": {"electrons_per_atom": 4.0, "centre_eV": -3.67, "lower_mark_eV": -7.2, "upper_mark_eV": -0.9}}, "shares_within_0.3_eV_of_the_valence_band_top_percent": {"Te 5p": 32, "As 4p": 30, "Co 3d": 29, "As 4s": 1, "Te 5s": 1, "the rest": 6}, "shares_within_0.3_eV_of_the_conduction_band_bottom_percent": {"Co 3d": 65, "Te 5p": 13, "As 4p": 11, "As 4s": 5, "Te 5s": 3, "the rest": 2}, "shares_of_the_highest_filled_state_percent": {"Te 5p": 37, "As 4p": 37, "Co 3d": 18, "As 4s": 1, "the rest": 7}, "shares_of_the_lowest_empty_state_percent": {"Co 3d": 76, "Te 5p": 8, "As 4p": 6, "As 4s": 5, "Te 5s": 3, "the rest": 1}}, "structure": {"cell": {"a": 5.989}, "sites": [["Co", "4a", 0.2605, 0.2605, 0.2605], ["As", "4a", 0.8757, 0.8757, 0.8757], ["Te", "4a", 0.6237, 0.6237, 0.6237]], "relaxed_in": "r²SCAN", "starting_structure": "a calculated one from the Alexandria database"}, "ground_state": {"method": "r²SCAN", "program": "our DFT code", "energy_above_hull_meV_per_atom": 33, "magnetic_order": "none"}, "notes_on_the_results": {"notes": ["The remaining notes are on the crystal's structure and ground state.", "Another structure of this formula, one built by analogy with a form of CoAsSe, in space group Pbca, lies 33 meV per atom below the crystal.", "Without spin–orbit coupling, a narrow gap in r²SCAN of a compound of Sb, Te, Hg or Tl can be too wide as well as too narrow."]}, "run_times": {"this_property": ["Our DFT code, r²SCAN single point with density of states (12 atoms, 5×5×5 k-mesh, 10×10×10 k-mesh for the density of states): 22 s on 16 vCPUs (AMD EPYC)."]}}